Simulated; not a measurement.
{"formula": "Ir2InGa2", "space_group": "I4/mmm", "property": "electric field gradients and quadrupole couplings", "method": {"name": "r²SCAN", "program": "dft", "known_error": "These runs use's own PAW data, which differ from the ground state's."}, "notes": ["The gradients are for atoms at rest. Vzz is the tensor's principal value of largest size. A coupling is the size of eQVzz/h, for the isotope's tabulated quadrupole moment Q (Stone, IAEA, INDC(NDS)-0833, 2021).", "Spin–orbit coupling is left out, which can move the gradients at and beside Ir and In. In our tests it moved some heavy elements' by next to nothing, and Bi's in Bi₂Se₃ by over half."], "caution": "Some of these results are doubtful; see the notes after them.", "values": {"sites": {"Ir": {"Vzz_1e21_V_per_m2": -36.0, "asymmetry": 0.0, "Vzz_axis": "along c (towards a neighbouring Ir)", "isotope": "191Ir", "quadrupole_coupling_size_MHz": 710, "highest_NQR_line_MHz": 355}, "In": {"Vzz_1e21_V_per_m2": 10.2, "asymmetry": 0.0, "isotope": "115In", "quadrupole_coupling_size_MHz": 190, "highest_NQR_line_MHz": 31.6}, "Ga": {"Vzz_1e21_V_per_m2": -2.77, "asymmetry": 0.0, "isotope": "69Ga", "quadrupole_coupling_size_MHz": 11.5, "highest_NQR_line_MHz": 5.73}}}, "structure": {"cell": {"a": 3.66, "c": 12.393}, "sites": [["Ir", "4e", 0, 0, 0.3919], ["In", "2a", 0, 0, 0], ["Ga", "4d", 0, 0.5, 0.25]], "relaxed_in": "r²SCAN", "starting_structure": "a calculated one from the Alexandria database"}, "ground_state": {"method": "r²SCAN", "program": "dft", "energy_above_hull_meV_per_atom": 94, "magnetic_order": "none"}, "notes_on_the_results": {"notes": ["By Löwdin's projections in the DFT code, Ir's d orbitals hold 8.18 electrons, and dxy + dx²−y² − (dxz + dyz)/2 − dz² is +0.18, with z along the axis of Vzz. These counts move charge from anions to cations, so they compare only between sites with like neighbours, and to about 0.03 electron. A positive imbalance makes Vzz more positive, but uneven p orbitals, which aren't counted, often outweigh it.", "The gradient at Ir is less sure than the known error says.", "At In and Ga, a coarser mesh of k-points may change the gradient by up to a quarter, or by 0.04 × 10²¹ V/m² where it is small."]}, "run_times": {"this_property": ["r²SCAN single point with electric field gradients (5 atoms, 6,561 k-points): 31 s on 4 vCPUs (Intel Xeon).", "r²SCAN single point with electric field gradients on a coarser k-mesh as a check (5 atoms, 2,304 k-points): 30 s on 4 vCPUs (Intel Xeon).", "r²SCAN single point (5 atoms, 1,125 k-points): 16 s on 4 vCPUs (Intel Xeon).", "Together these used 5.1 vCPU-minutes."]}}